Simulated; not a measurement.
{"film": "amorphous InGaZnO₄ (cooled at 3 K/ps)", "defect": "one added Cl", "series": "Added Cl atoms in amorphous InGaZnO₄ (cooled at 3 K/ps), from site to site", "method": "Plane-wave PAW DFT in our DFT code, at the one k-point (¼, ¼, ¼) and at the film's own fixed lattice. r²SCAN found the structures, with the middle of a smooth cutoff at 330 eV in the searches and then at 540 eV. HSE06, DD-PBE0 and HISS are single points at those structures, at 510 eV. DD-PBE0 has 1/ε∞ = 0.275 of exact exchange, by the film's calculated ε∞, and HISS is a double range-separated hybrid. An even number of electrons was relaxed without spin, and then tested for a lower magnetic state in r²SCAN, but not in the hybrids. \"HSE06, relaxed\" is no single point, but has each structure converged again in HSE06. At each charge DFT relaxed starting structures about the site. Where a first round of those gave a form of the wanted sort, with an even number of electrons, a learned potential proposed more. The lowest form of that sort was taken, which needn't be the lowest in the cell. Where hops were searched, it then settled, step by step, into any lower minimum that it reaches with its charge kept, either over less than 0.2 eV or, if that minimum is no hop away, by a way no higher than its lowest hop. The film wasn't annealed about it. Only the ion Cl⁻ was searched, between the film's atoms or in the place of an O that it pushes out. The first starts lay within about 3.5 Å of the chosen O, and were followed wherever they relaxed to. A formation energy has the Fermi level at the same method's conduction edge, counts Cl from ½Cl₂ at rest, and has Kumagai and Oba's correction for a charge's images. The edges are from a 2×2×2 mesh through Γ. Electrons that spread over more than a quarter of the atoms are the band's, and give no value. Atoms' charges and spins, lengths and harmonic wavenumbers are r²SCAN's, the last with all but the defect's own atoms held. A free energy adds the ideal gases, those atoms' modes and an O₂'s spin states, less the chosen O's three modes for each O of the film that those atoms include or replace, and no other change in the film's vibrations or edges. To see whether the glass itself had relaxed, each of r²SCAN's forms was undone and relaxed, which can miss a gain. A form one hop away wasn't, and may include one. It's the end of a hop that was recorded, and others may end lower. In, Ga and Zn count as bonded to O, F or N within 2.65, 2.35 and 2.5 Å, and to Cl within 0.35 more. Two anions are bonded within 2.1 Å, or 2.3 with Cl. A metal's count of O leaves out an added O₂. Its bond to O is broken or made if it passes that length by 0.15 Å on both sides. Coordinates are in Å from the middle of the defect's anions, or from the O that has most of a lone hole, as are a form's distances to the chosen site and to other forms. The film's change leaves out any atom that is added or taken out, with its bonds.", "film's_making": "The film is modelled by 8 cubic, periodic and stoichiometric cells of 168 atoms, with no surface and no hydrogen of their own. A learned potential cooled each from a melt, at 3 K/ps from 1,900 to 700 K, at no pressure. r²SCAN relaxed the cells to zero pressure, though a cube keeps a shear stress of about 1 GPa, and aged them: it put a vacancy (neutral, and +2) or a proton at each O, or a hydride beside each metal atom, relaxed, undid that and relaxed again, and kept any form that was over 0.04 eV lower with no O–O or metal–metal bond. A wider search can still find lower ones. A sputtered or ALD film isn't made so, and its structure may differ.", "known_errors": "At 30 sites of ten such defects in three compositions, r²SCAN's search was repeated with up to twice the starts and other random shakes. Of their 55 forms, 51 kept their energy within 0.05 eV. The other four differed by 0.3 to 0.5 eV (20 to 35% of r²SCAN's mean gap), two each way, so a search can miss a lower form. In cells four times as large, relaxed again in r²SCAN at the lower cutoff and with no new search, 55 formation energies moved by 0.13 eV, and 39 levels by 0.12 (root mean squares; both about 9% of that gap). Those of charged added O, of two holes and of two trapped electrons moved by up to 0.5. At the same structures, 16 r²SCAN levels differed in VASP by 0.04 eV, and 47 formation energies by 0.08 (root mean squares; 3 and 6% of that gap).", "lab_check": "No energy or level of this defect in an amorphous film was compared with a measurement, so those and their trends with composition are unchecked. In crystals, the enthalpies of making ZnCl₂, GaCl₃ and InCl₃ from their metals' oxides and Cl₂, with O₂ given off, were compared with measured ones, at 298 K and with r²SCAN's harmonic modes. HSE06's were 0.06 eV off for each Cl (a root mean square; 25% of these small enthalpies), within our bar of 0.2 eV, r²SCAN's 28%, DD-PBE0's 24% and HISS's 9%. HSE06's changes between metals were off by 12% of the measured changes, within our bar of 50%. None has dispersion, which would lower these open crystals, so errors may cancel there. HSE06's gap of amorphous InGaZnO₄ is 21% under measured ones, and DD-PBE0's and HISS's are 8 to 9% over.", "cell": {"atoms": "In24 Ga24 Zn24 O96", "side_Å": 12.88, "film's_density_g/cm³": 5.88}, "site": "cell 5, site 91, an O that was chosen at random, apart from its cell's others", "cell's_gap_eV": {"r²SCAN": 1.35, "HSE06": 2.49, "DD-PBE0": 3.43, "HISS": 3.4, "HSE06, relaxed": 2.57}, "calculated_static_permittivity_in_the_correction": 12.8, "charges": [{"charge": "−1", "starting_structures": "45", "it_is": "a chloride ion", "its_anions": [{"atom": "Cl", "its_metals_(and_how_many_O_each_has)": "Zn at 2.29 Å (3 O), Zn at 2.46 Å (5 O)", "Bader_charge_e": -0.66}], "from_the_chosen_site_Å": 4.27, "film's_change": {"furthest_move": "O by 1.43 Å", "move_over_0.5_Å": "2 O and 1 In", "bonds_broken": "1 Ga–O and 1 Zn–O", "bonds_made": "2 Ga–O and 1 Zn–O"}, "atoms_within_3.5_Å_xyz": "Cl 0.00 0.00 0.00; Zn -1.99 -0.94 -0.64; Zn -0.26 -1.78 1.68; O 1.60 2.27 -0.63; Zn 0.92 -0.13 -2.81; Zn 0.83 2.64 1.15; O 0.73 -2.92 0.06; O -0.99 -0.24 -2.85; O 1.88 -1.26 2.01; O -1.14 2.51 1.28; Ga -1.67 1.18 2.44; O 2.39 -1.08 -1.90; O -2.30 -2.11 0.88; O -1.29 -0.59 2.95; O -3.04 0.62 -1.14; In 2.66 -1.99 -0.03; O 0.76 1.56 2.92", "its_own_atoms'_wavenumbers_cm⁻¹": [258, 202, 160], "formation_energy_eV": {"r²SCAN": -1.14, "HSE06": -0.95, "DD-PBE0": -1.4, "HISS": -1.5, "HSE06, relaxed": -0.99}, "of_which_the_images'_correction_in_r²SCAN_eV": 0.1, "to_add_for_a_free_energy_eV": {"against": "1 bar of Cl₂", "100 °C": 0.35}}], "note_on_the_runs": "A run of rough relaxations has up to four, with the time of all and the steps of the longest.", "run_times": ["rough r²SCAN relaxations of a search, in our DFT code, 13 runs (168 to 169 atoms): 72 to 1,316 s each on 4 vCPUs (AMD EPYC, Intel Xeon).", "relaxations with a learned potential, and not DFT (169 atoms): 7 s on one shared H100.", "r²SCAN relaxation and single point, in our DFT code, 3 runs (168 to 169 atoms): 212 to 228 s each on 8 vCPUs (AMD EPYC).", "single points in HSE06, DD-PBE0, HISS, with the search for lower states, in our DFT code (169 atoms): 53 s on one H100.", "HSE06 relaxation and single point, in our DFT code (169 atoms): 23 s on one H100.", "r²SCAN force constants by finite differences, in our DFT code, 2 runs (168 to 169 atoms): 184 to 226 s each on 8 vCPUs (AMD EPYC).", "the molecule Cl₂ in each method, with its modes, in our DFT code (2 atoms): 314 s on 8 vCPUs (Intel Xeon).", "rough r²SCAN relaxations of a search, in our DFT code (168 atoms): 42 s on 8 vCPUs (Intel Xeon).", "single points in HSE06, DD-PBE0, HISS, with the search for lower states, in our DFT code (168 atoms): 40 s on one H200.", "HSE06 relaxation and single point, in our DFT code (168 atoms): 27 s on one H200.", "single points in r²SCAN, HSE06, DD-PBE0, HISS, with the search for lower states, in our DFT code (168 atoms): 118 s on one H200.", "single points in HSE06, with the search for lower states, in our DFT code (168 atoms): 39 s on one H200."]}